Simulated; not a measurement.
{"formula": "Ta2Sb2S7", "space_group": "Imm2", "property": "point defect", "of": {"defect": "Ta vacancy", "site": ["Ta", "2a", 0, 0, 0]}, "method": {"name": "HSE06 supercell at one k-point, with the atoms held where r²SCAN+rVV10 left them after a search in PBEsol, and corrected for its size", "program": "VASP 6.6.1, with our DFT code for the band gap and the permittivities, and pydefect 0.10.1 for the correction"}, "notes": ["Charges from +3 to −3 were calculated, in a supercell of 55 atoms whose images lie 12.2 Å apart. There, at one mean-value k-point, away from Γ, VASP relaxed 20 defect structures with PBEsol, and then, with r²SCAN+rVV10, the best at each charge that the defect held. A relaxation stops, often at its first step in the second functional, once it is predicted to gain under 4 meV more in the first or 8 meV in the second, and that gain is counted. One that runs out of steps may have up to 50 meV left. The size correction (after Kumagai and Oba) uses a static permittivity of 10 to 81 by axis. Of two sites it is on the one that is lowest at a charge of +1, by 0.11 eV in PBEsol. Its other charges were started only there, and on another site its levels may differ."], "caution": "Some of these results are doubtful; see the notes after them.", "values": {"host_band_gap_eV": 0.65, "stable_charges": null, "transition_levels": [{"charges": "+1/-1", "above_valence_band_eV": null, "below_conduction_band_eV": null}, {"charges": "-1/-3", "above_valence_band_eV": null, "below_conduction_band_eV": null}]}, "structure": {"cell": {"a": 3.467, "b": 13.276, "c": 12.176}, "sites": [["Ta", "2a", 0, 0, 0], ["Ta", "2b", 0, 0.5, 0.2583], ["Sb", "4d", 0, 0.2009, 0.5314], ["S", "2a", 0, 0, 0.6011], ["S", "4d", 0, 0.1147, 0.8477], ["S", "4d", 0, 0.3072, 0.1767], ["S", "4d", 0, 0.3909, 0.5844]], "relaxed_in": "r²SCAN+rVV10", "starting_structure": "a calculated one from the Alexandria database"}, "ground_state": {"method": "r²SCAN+rVV10", "program": "our DFT code", "energy_above_hull_meV_per_atom": 108, "magnetic_order": "none"}, "notes_on_the_results": {"notes": ["VASP then ran HSE06 on three of the defect's structures and on the perfect cell, with the atoms held. Those are the states that were stable in r²SCAN or might become so, and the hybrid hasn't tested any other charge. The valence-band top is the perfect cell's highest level, moved by r²SCAN's step from its k-point to the true top, and the gap of 0.7 eV is HSE06's by our DFT code. These values leave out spin–orbit coupling, which narrows the ground state's gap by 0.02 eV.", "As the Fermi level rises through the gap, the defect's charge seems to go from +1 to −1, then −3. (+1/−1) isn't settled: at a charge of 0, not every starting structure settled in the search for a distortion that traps its electron. Whatever that state's energy, the charges +1 and −1 cross 0.42 eV above the valence-band top and 0.23 eV below the conduction-band bottom, so the donor level is at least that deep. The charge of −1 may not be stable at all, since the state at a charge of 0 may lie lower. (−1/−3) isn't settled: at a charge of −2, its hole might trap itself in so polar a crystal, and no distortion that would trap it was calculated. Whatever that state's energy, the charges −1 and −3 cross 0.63 eV above the valence-band top and 0.02 eV below the conduction-band bottom. The charge of −1 may not be stable at all, since the state at a charge of −2 may lie lower.", "Counting from the valence-band top, the study from r²SCAN+rVV10's energies, in the same gap, has (+1/−1) unsettled at 0.33 eV; (−1/−3) unsettled at 0.50 eV.", "At a charge of +1, its 6 nearest S (at first 2.40 to 2.48 Å away) move by up to 0.1 Å outwards and 0.3 Å inwards, and two S have formed a bond of 2.02 Å. At a charge of −1, its 6 nearest S (at first 2.40 to 2.48 Å away) move about 0.05 Å outwards. At a charge of −3, its 6 nearest S (at first 2.40 to 2.48 Å away) move about 0.05 Å outwards.", "Not every starting structure settled in the search for a distortion that traps an electron at a charge of +1, so a lower state at a charge of 0 may have been missed.", "The study in r²SCAN has these doubts, which the hybrid hasn't tested. Two or more of the vacancy's holes can bond the anions around it in many ways, and the search began from few of those. In our tests on cations' vacancies a wider one lowered some states by over 1 eV, and changed the stable charges of 25 of 38, mostly by adding a positive one low in the gap. So at the charges that hold that many holes the energy may be too high, and a stable charge or a level may be missing or wrong.", "The remaining notes are on the crystal's structure and ground state.", "In r²SCAN+rVV10, a gap as narrow as this crystal's is often half the real one, or less."], "on_the_method": {"known_error": "This sort of defect wasn't checked systematically, but donors' levels deeper than 0.1 eV were 0.3 eV from measured ones on average, and anion vacancies' 0.5 eV."}}, "run_times": {"this_property": ["Our DFT code, r²SCAN single point, 2 runs (11 atoms): 8 s (48 k-points) and 16 s (135 k-points) on 4 vCPUs (AMD EPYC).", "Our DFT code, r²SCAN single point with band energies (11 atoms, 81 k-points, bands at 102 k-points): 15 s on 16 vCPUs (AMD EPYC).", "Our DFT code, r²SCAN single point with band energies, 2 runs (11 atoms, 81 k-points): 17 s (bands at 4 k-points) and 24 s (bands at 41 k-points) on 4 vCPUs.", "Our DFT code, HSE06 single point with band energies (11 atoms, 81 k-points, bands at 7 k-points): 3.1 min on 16 vCPUs (Intel Xeon).", "Our DFT code, HSE06 single point (11 atoms, 81 k-points): 1.7 min on 16 vCPUs (Intel Xeon).", "Our DFT code, r²SCAN DFPT Γ-point phonons, permittivity and Born charges with their ground state (11 atoms, 135 k-points, further k-points of its own for the field's response): 3.1 min on 16 vCPUs (Intel Xeon).", "Our DFT code, r²SCAN DFPT Γ-point phonons with their ground state (11 atoms, 640 k-points): 7.6 min on 16 vCPUs (Intel Xeon).", "pydefect, finite-size charge corrections, 24 runs: 2 to 3 s each on 4 vCPUs (AMD EPYC), summing to 61 s.", "Its runs, timed or not, include those on the perfect crystal, and the semilocal search for the defect's structures."]}}